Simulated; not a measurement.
{"formula": "KAuHfTe3", "space_group": "P2_1/m", "property": "relaxed structure and formation energy", "method": {"name": "r²SCAN+rVV10", "program": "dft"}, "notes": ["A learned potential took the relaxation's first steps, and DFT finished it. No distortion of lower symmetry was looked for, except any that an order of spins or orbitals brings, so the crystal may be unstable against one.", "The values with spin–orbit coupling rest on a further run, with no atom moved. All the others leave it out.", "The hull is built from a list of measured and predicted phases of these elements, in the same method. Most of those were relaxed by a learned potential and then loosely by DFT, which in a few left the potential's cell as it was.", "In our tests the cohesive energies of 22 transition metals missed by 0.4 eV per atom on average, and a compound carries its elements' errors in proportion.", "A label such as Te1 counts that element's sites, in the structure's order.", "The formation energy is relative to bcc K, fcc Au, hcp Hf and trigonal Te.", "Its two gaps alone don't show whether spin–orbit coupling has inverted the bands.", "Without spin–orbit coupling, a narrow gap in r²SCAN+rVV10 of a compound of Sb, Te, Hg or Tl can be too wide as well as too narrow."], "caution": "Some of these results are doubtful; see the notes after them.", "values": {"formation_energy_eV_per_atom": -0.87, "energy_above_hull_meV_per_atom": 0, "cohesive_energy_eV_per_atom": 4.03, "band_gap_eV": 0.19, "gap_is_direct": false, "least_direct_gap_eV": 0.29, "density_g_per_cm3": 7.41, "volume_Å3_per_atom": 29.77, "magnetic_order": "none", "formation_energy_with_spin_orbit_eV_per_atom": -0.862, "band_gap_with_spin_orbit_eV": 0.11, "least_direct_gap_with_spin_orbit_eV": 0.22, "dimensions_of_bonding": 3, "is_polar": false, "nearest_neighbours_Å": {"Au–Te": 2.71, "Hf–Te": 2.82, "K–Te": 3.47}, "neighbours": {"K": "8 Te (7 at 3.47 to 3.78 and 1 at 4.29 Å), 3 Au (2 at 4.04 and 1 at 4.16 Å) and 2 K at 4.15 Å", "Au": "4 Te (1 at 2.71, 2 at 2.82 and 1 at 2.94 Å), 2 Au at 3.04 Å and 2 Hf at 3.20 Å [AuTe₄ tetrahedron, angles 95 to 116°]", "Hf": "6 Te at 2.82 to 2.98 Å and 2 Au at 3.20 Å [HfTe₆ octahedron, angles 79 to 108°]", "Te1": "1 Au at 2.71 Å, 2 Hf at 2.91 Å and 3 K (2 at 3.49 and 1 at 4.29 Å)", "Te2": "1 Hf at 2.82 Å, 3 Au (2 at 2.82 and 1 at 2.94 Å) and 3 K (2 at 3.48 and 1 at 3.78 Å)", "Te3": "3 Hf (2 at 2.94 and 1 at 2.98 Å) and 2 K at 3.47 Å"}, "lowest_mixture_of_other_formulas": [{"formula": "HfTe2", "space_group": "P-3m1", "share_of_atoms": 0.5, "formation_energy_eV_per_atom": -0.981, "structure_is_from": "the Materials Project"}, {"formula": "KAuTe", "space_group": "P6_3/mmc", "share_of_atoms": 0.5, "formation_energy_eV_per_atom": -0.73, "structure_is_from": "the Materials Project"}], "energy_above_that_mixture_meV_per_atom": -15}, "structure": {"cell": {"a": 8.615, "b": 4.152, "c": 10.675, "beta": 110.69}, "sites": [["K", "2e", 0.2424, 0.25, 0.2091], ["Au", "2e", 0.4182, 0.25, 0.8926], ["Hf", "2e", 0.7999, 0.25, 0.3268], ["Te", "2e", 0.4175, 0.25, 0.6385], ["Te", "2e", 0.7738, 0.25, 0.0563], ["Te", "2e", 0.9445, 0.25, 0.6253]], "relaxed_in": "r²SCAN+rVV10", "before_relaxation": {"source": "a calculated one from the Open Quantum Materials Database", "space_group": "P2_1/m", "cell": {"a": 8.851, "b": 4.19, "c": 10.905, "beta": 111.83}, "sites": [["K", "2e", 0.2392, 0.25, 0.2106], ["Au", "2e", 0.4163, 0.25, 0.8909], ["Hf", "2e", 0.7995, 0.25, 0.3259], ["Te", "2e", 0.4126, 0.25, 0.6392], ["Te", "2e", 0.7701, 0.25, 0.0585], ["Te", "2e", 0.9481, 0.25, 0.6227]]}}, "notes_on_the_results": {"notes": ["With a gap as narrow as this crystal's, r²SCAN+rVV10 can put the wrong valley lowest, as it does in Ge.", "Through its 4 Te, Au shares edges with 2 Au and 2 Hf, and corners with 2 Au (Au–Te–Au 95°) and 1 Hf. Through its 6 Te, Hf shares edges with 2 Au and 4 Hf, and a corner with 1 Au. That count leaves out K.", "Another structure of this formula, one from OQMD in space group Pnma, lies 2 meV per atom above the crystal, which counts as a tie, and has nearly the same volume.", "No moments survive from a start with parallel spins.", "The band gap is indirect, from Γ to the zone-boundary point k = (0, 0, 0.5). The least direct gap lies at a point near k = (0.01, 0, −0.1). Here k is in the reciprocal axes of the conventional cell."], "on_the_method": {"known_error": "On compounds with a large volume per atom in our tests, it missed measured formation enthalpies by 0.06 eV per atom and volumes by 1.7% on average. Its competing phases and elements may have used any of our builds. Put on one zero, their energies agreed within 0.13 meV per atom in nine of ten, but about one magnetic run in fifty ended in another state."}}, "run_times": {"relaxation_and_ground_state": ["The learned potential PET-MAD, first guess at the structure, which DFT may not use (12 atoms): 13 s on 4 vCPUs (AMD EPYC).", "r²SCAN+rVV10 single point, 4 runs (12 atoms): from 13 s (36 k-points, light settings) to 37 s (30 k-points, spin-polarised) on 4 vCPUs (Intel Xeon), summing to 86 s.", "r²SCAN+rVV10 single point, 2 runs (12 atoms): 14 s (120 k-points) and 17 s (144 k-points) on 16 vCPUs (Intel Xeon).", "r²SCAN+rVV10 relaxation (12 atoms, 60 k-points, 8 steps): 24 s on 16 vCPUs (Intel Xeon).", "r²SCAN+rVV10 single point with band energies, 3 runs (12 atoms, 60 k-points): from 15 s (bands at 31 k-points) to 33 s (bands at 20 k-points) on 16 vCPUs (Intel Xeon), summing to 73 s.", "r²SCAN+rVV10 single point with band energies (12 atoms, 60 k-points, bands at 10 k-points): 42 s on 4 vCPUs (Intel Xeon).", "r²SCAN+rVV10+SOC single point with band energies, 2 runs (12 atoms, 36 k-points): 15 s (with a search for the band edges over many further k-points) and 28 s (bands at 14 k-points) on 16 vCPUs.", "Together these used 55 vCPU-minutes."]}}